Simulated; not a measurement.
{"formula": "LaRu4Sb12", "space_group": "Im-3", "property": "the elastic constants, and the bulk, shear and Young's moduli", "method": {"name": "small strains, starting from the crystal as relaxed in vdW-DF3-opt2", "program": "VASP 6.6.1", "run_in": "vdW-DF3-opt2", "as_run": ["VASP strained the relaxed crystal, in vdW-DF3-opt2."], "in_general": "The cell is strained slightly along each independent direction, its atoms are relaxed, and the elastic constants are read from the stresses, in the ground state's own method and magnetic order. The moduli are Hill's means for a dense polycrystal at 0 K. They say how a perfect crystal gives at first, and nothing of when it yields or breaks. Our DFT code, VASP or ABINIT gives the forces and stresses, and our own scripts fit the constants to them. Outside our DFT code they also relax the atoms, and they correct VASP's stress for its cutoff."}, "notes": ["VASP strained the relaxed crystal, in vdW-DF3-opt2."], "values": {"bulk_modulus_in_GPa": 99, "shear_modulus_in_GPa": 51, "Young's_modulus_in_GPa": 130}, "structure": {"cell": {"a": 9.343}, "sites": [["La", "2a", 0, 0, 0], ["Ru", "8c", 0.25, 0.25, 0.25], ["Sb", "24g", 0, 0.1583, 0.3403]], "relaxed_in": "vdW-DF3-opt2", "starting_structure": "a calculated one from the Materials Project"}, "notes_on_the_results": {"notes": ["Elastic constants in GPa (atoms relaxed under strains of about 2%): C₁₁ = 197, C₁₂ = 49.5, C₄₄ = 39.6.", "A polycrystal, by Hill's mean: bulk modulus 98.8 GPa, shear modulus 51.0 GPa, Young's modulus 130 GPa, Poisson's ratio 0.28."]}, "run_times": {"this_calculation": ["The learned potential PET-OMat, finite-difference Hessian to precondition DFT's relaxation, 2 runs (17 atoms): 12 to 13 s each on 4 vCPUs (AMD EPYC).", "VASP, vdW-DF3-opt2 relaxation in a fixed cell for the elastic constants, 2 runs (17 atoms, 7×7×7 k-mesh, 3 steps): 34 to 49 min each on 32 vCPUs.", "Together these used 44 vCPU-hours."]}}